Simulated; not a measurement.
{"formula": "RbPt2Se3", "space_group": "R-3m", "property": "refractive index and optical absorption", "method": {"name": "r²SCAN+rVV10 by independent particles, moved to HSE06's gap, without excitons, local fields, phonons or spin–orbit coupling", "program": "dft", "known_error": "In our tests on 54 crystals with direct gaps over 1.2 eV, it missed the refractive index measured below the gap by 3% on average, while Abbe numbers were about a quarter too high, and absorption near the edge was often only half the measured."}, "notes": ["If p, d or f levels of Pt form a band edge, spin–orbit coupling mixes them, which can brighten a weak or forbidden transition, though not one that parity forbids, and can shrink the spread between polarisations.", "The onsets share the error of HSE06's gap. In our tests on nine compounds of Pd, Pt or Ir without moments, none an oxide, fluoride or chloride, HSE06 missed the measured gap by 0.3 eV on average, either way.", "Coordinates of k are in the reciprocal axes of the conventional cell.", "The remaining notes are on the crystal's structure and ground state.", "The gap in r²SCAN+rVV10 is typically 20 to 30% too narrow, by our tests.", "With spin–orbit coupling a gap in r²SCAN+rVV10 is usually too narrow, so it needn't be nearer the real one than the gap without."], "caution": "Some of these results are doubtful; see the notes after them.", "values": {"refractive_index_at_long_wavelengths": 2.95, "electronic_permittivity": 8.7, "refractive_index_at_589_nm": 3.89, "refractive_index_at_589_nm_by_polarisation": {"across c": 4.38, "along c": 2.65}, "birefringence_at_long_wavelengths": 0.653, "birefringence_at_589_nm": 1.734, "abbe_number": null, "onset_of_direct_absorption_at_1_per_μm_eV": 1.74, "onset_above_band_gap_eV": 0.06, "onset_of_direct_absorption_at_10_per_μm_eV": 2.07, "direct_absorption_at_589_nm_per_μm": 12, "efficiency_of_an_ideal_solar_cell_0.5_μm_thick_by_direct_absorption_percent": 26.6}, "structure": {"cell": {"a": 7.387, "c": 19.98}, "sites": [["Rb", "6c", 0, 0, 0.1999], ["Pt", "3a", 0, 0, 0], ["Pt", "9e", 0.5, 0, 0], ["Se", "18h", 0.1626, 0.8374, 0.6038]], "relaxed_in": "r²SCAN+rVV10", "starting_structure": "a calculated one from the Materials Project"}, "ground_state": {"method": "r²SCAN+rVV10", "program": "dft", "energy_above_hull_meV_per_atom": 0, "magnetic_order": "none"}, "notes_on_the_results": {"notes": ["Every transition is moved up by 0.56 eV, which makes the least direct gap 1.68 eV, as in HSE06. That is also its band gap.", "The transition across r²SCAN+rVV10's least direct gap, at the zone-boundary point k = (0, 0.5, 1), is weak: its Kane energy 2|p|²/m is 0.32 eV, as a mean over polarisations (0.03 across c and 0.90 along c). The first transition at that point whose mean Kane energy is 1 eV or more lies 0.41 eV higher.", "Some polarisation reaches 1 per μm at 1.69 eV, and at 1.92 eV all of them do, a spread of 0.23 eV. By axis, it is first reached at 1.92 eV across c and 1.69 eV along c.", "Up to 9 eV, the mean ε₂, smoothed, has peaks of 11 at 3.1 eV and 7.6 at 6.6 eV.", "Light of 589 nm lies above the direct gap, so the index there is the real part of a complex one, which we haven't tested and which can change fast with the wavelength. The mean index doesn't rise from 656 nm to 486, where it is 3.61 and 3.38, so it has no Abbe number.", "Sunlight (AM1.5G) offers 22.9 mA/cm² above the band gap of 1.68 eV, of which a film 500 nm thick on a mirror, with no reflection at its front, absorbs 20.9. With only the radiative loss of a perfect absorber with that gap, a film's efficiency would be 26.6%.", "Spin–orbit coupling, which is left out, narrows the least direct gap by 0.15 eV, and may move the onsets by as much."]}, "run_times": {"this_property": ["HSE06 single point (12 atoms, 4×4×4 k-mesh): 23 s on 16 vCPUs (AMD EPYC).", "r²SCAN+rVV10 single point with independent-particle optics, 2 runs (12 atoms, 4×4×4 k-mesh): 32 s (1 k-point for the optics, 39 empty bands) and 14 min (77 empty bands) on 4 vCPUs (AMD EPYC).", "Together these used 65 vCPU-minutes."]}}